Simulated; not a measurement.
{"formula": "Sr2Zn5Si3", "space_group": "P4mm", "property": "optical response and colour of a metal", "method": {"name": "r²SCAN", "program": "dft", "known_error": "In our tests on 21 metals, its reflectance near 633 nm missed the measured one by 4 percentage points in the median, but by 19 to 28 in copper, TiN and AuAl₂, and in an earlier test by 38 in VN."}, "notes": ["The spectrum is that of independent particles, without local fields or spin–orbit coupling. The free electrons' damping isn't calculated, but taken as 0.1 eV. The transitions between bands are smeared by 0.1 eV, and their lifetimes, which would smooth peaks and dips, are left out.", "A reflectance is a flat surface's at normal incidence, and the colour is that of its mirror reflection in daylight. They and ε are means over polarisations. The film is free-standing and has that mean ε, and the sunlight is AM1.5G. The sphere is far smaller than the wavelength, and a value for a range is a mean over photon energy.", "The lowest plasmon is taken as the first energy at which ε₁ rises through zero with an ε₂ under 2, or under 5 if that zero is sharp. The strongest peak of energy loss can lie far higher. Over 8 eV ε₁ often grazes zero, so the plasmon can be many eV wide, and another zero could have counted. Its energy hasn't been tested against measurement."], "structure": {"cell": {"a": 4.244, "c": 10.594}, "sites": [["Sr", "1a", 0, 0, 0], ["Sr", "1b", 0.5, 0.5, 0.4931], ["Zn", "1a", 0, 0, 0.6123], ["Zn", "2c", 0.5, 0, 0.2447], ["Zn", "2c", 0.5, 0, 0.7501], ["Si", "1a", 0, 0, 0.3778], ["Si", "1b", 0.5, 0.5, 0.1116], ["Si", "1b", 0.5, 0.5, 0.8832]], "relaxed_in": "r²SCAN", "starting_structure": "a calculated one from the Materials Project"}, "values": {"unscreened_plasma_energy_of_free_electrons_eV": 4.08, "least_unscreened_plasma_energy_over_polarisations_eV": 2.12, "polarisation_of_plasmon_and_onset": "across c", "lowest_plasmon_eV": 13.39, "interband_onset_eV": null, "reflectance_percent": {"450 nm": 54, "550 nm": 48, "633 nm": 48, "650 nm": 48}, "permittivity_at_633_nm": {"ε1": 7.7, "ε2": 19}, "interband_ε2": {"0.5 eV": 18, "0.75 eV": 12, "1 eV": 19, "1.25 eV": 16, "1.5 eV": 18, "2 eV": 19, "3 eV": 20, "5 eV": 7.0}, "colour_CIELAB": {"L*": 75, "a*": 2, "b*": -5, "C*": 5}, "sunlight_absorbed_by_an_opaque_piece_percent": 48, "daylight_through_a_10_nm_film_percent": 23, "width_of_hyperbolic_range_eV": 0.51, "absorption_of_a_small_sphere_in_water_um2_per_um3": {"400 to 700 nm": 10, "700 to 1350 nm": 7.0}, "mean_interband_ε2_from_800_to_2500_nm": 16}, "ground_state": {"method": "r²SCAN", "program": "dft", "energy_above_hull_meV_per_atom": 4, "magnetic_order": "none"}, "notes_on_the_results": {"notes": ["The free electrons' plasma energy is 4.08 eV (4.8 across c and 2.1 along c). The plasmon is given for light polarised across c, where the crystal conducts best. That polarisation's ε₁ first rises through zero at 1.17 eV, but with an ε₂ of 9.0 that is too damped to count as a plasmon. The lowest zero that is sharp, or has little loss, is the plasmon at 13.39 eV.", "Up to 8 eV, the mean ε₂ of the transitions between bands has a local peak of 22 at 2.7 eV. For light polarised across c, the ε₂ of the transitions between bands is already over 1 at 0.3 eV, the lowest energy that is looked at, so no onset is given. A clear window, in which it stays under 1 just above the plasmon, is looked for only where the plasmon lies under 5 eV.", "At 633 nm, by axis, ε is 11 + 15i across c and 0.98 + 28i along c. Depending on the polarisation, it reflects 43% across c and 58% along c, a contrast of 15 points.", "Between 0.5 and 5 eV, a small sphere of it in water absorbs with its most prominent peak at 1.12 eV, where its cross-section for each volume is 9.4 μm² per μm³ and ε is −2.2 + 9.1i for the polarisation that absorbs most. By 5 eV that cross-section has risen further, to 71. The sphere's plasmon needs ε₁ near −3.5 and a small ε₂.", "From 0.44 eV to 0.95 eV the crystal is hyperbolic: ε₁ is negative for one polarisation and positive for another, and in both larger in size than ε₂. The loss matters least at 0.60 eV, where ε is −54 + 25i across c and 29 + 9.7i along c. Its lower end is set by the positive ε₁, and just beyond it ε is 11 + 12i along c. Its upper end is set by the positive ε₁, and just beyond it ε is 38 + 41i along c."]}, "run_times": {"this_property": ["r²SCAN single point with independent-particle optics (10 atoms, 294 k-points, 147-point k-mesh for the optics, 113 bands, k·p interpolation between the k-points): 67 s on 4 vCPUs (AMD EPYC)."]}}